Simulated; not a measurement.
{"formula": "ZnZrNb2O8", "space_group": "P2", "property": "point defect", "of": {"defect": "Al on Zr's site"}, "method": {"name": "HSE06 supercell at one k-point, with the atoms held where r²SCAN left them after a search in PBEsol, and corrected for its size", "program": "VASP 6.6.1, with our DFT code for the band gap and the permittivities, and pydefect 0.10.1 for the correction", "known_error": "Only two deep acceptors' levels were checked, which were 0.06 and 0.13 eV deeper than measured; it binds localised holes less deeply than our study in r²SCAN, by up to 2 eV in the widest gaps."}, "notes": ["Charges from +3 to −1 were calculated, in a supercell of 96 atoms whose images lie 11.2 Å apart. There, at one mean-value k-point, away from Γ, VASP relaxed 14 defect structures with PBEsol, and then, with r²SCAN, the best at each charge that the defect held. A relaxation stops, often at its first step in the second functional, once it is predicted to gain under 4 meV more in the first or 8 meV in the second, and that gain is counted. One that runs out of steps may have up to 50 meV left. The size correction (after Kumagai and Oba) uses a static permittivity of 22 to 45 by axis.", "This Al has no valence electron left to give once the defect's charge is −1, so at +1 the further holes are on the host's atoms. Only the nearest neighbours are listed, so longer bonds may be left out.", "In such a compound of Nb, HSE06's gap may be too wide as well as too narrow, and the levels' depths err with it.", "The remaining notes are on the crystal's structure and ground state.", "In a wide-gap oxide of Ti, V, Nb, Ta, Mo or W, the gap in r²SCAN is typically 0 to 15% below the measured edge of absorption, by our tests."], "caution": "Some of these results are doubtful; see the notes after them.", "values": {"host_band_gap_eV": 4.86, "stable_charges": null, "transition_levels": [{"charges": "+1/-1", "above_valence_band_eV": null, "below_conduction_band_eV": null}]}, "structure": {"cell": {"a": 4.822, "b": 5.733, "c": 5.06, "beta": 91.12}, "sites": [["Zn", "1a", 0, 0, 0], ["Zr", "1b", 0, 0.3766, 0.5], ["Nb", "1c", 0.5, 0.5244, 0], ["Nb", "1d", 0.5, 0.8899, 0.5], ["O", "2e", 0.233, 0.0843, 0.3406], ["O", "2e", 0.2424, 0.3191, 0.838], ["O", "2e", 0.2771, 0.5901, 0.3168], ["O", "2e", 0.285, 0.8039, 0.8114]], "relaxed_in": "r²SCAN", "starting_structure": "a calculated one from the Materials Project"}, "ground_state": {"method": "r²SCAN", "program": "our DFT code", "energy_above_hull_meV_per_atom": 17, "magnetic_order": "none"}, "notes_on_the_results": {"notes": ["VASP then ran HSE06 on three of the defect's structures and on the perfect cell, with the atoms held. Those are the states that were stable in r²SCAN or might become so, and the hybrid hasn't tested any other charge. The valence-band top is the perfect cell's highest level, moved by r²SCAN's step from its k-point to the true top, and the gap of 4.9 eV is HSE06's by our DFT code.", "The study in r²SCAN has these doubts. A hole traps itself beside it by 0.74 eV, and in the perfect crystal by 0.71 eV, so the defect hardly binds it, and the energy and levels at a charge of 0 aren't counted. The hybrid ran only on its structures, so a level beside a charge of 0 isn't settled here either.", "As the Fermi level rises through the gap, the defect's charge seems to go from +1 to −1. (+1/−1) isn't settled, and came out 0.80 eV above the valence-band top and 4.06 eV below the conduction-band bottom. It takes more than one electron at once, but there the charge 0 lies 0.08 eV higher, so near that a negative U isn't shown.", "Counting from the valence-band top, the study from r²SCAN's energies, in the same gap, has (+1/0) at 0.67 eV; (0/−1) at 0.74 eV. That study's energy at a charge of 0 isn't plain r²SCAN's, whose self-interaction tends to spread a carrier. The trapped hole's energy is taken from its orbital, as calculated in the same structure without that carrier. Not all of that study's levels are settled.", "At a charge of −1, it has 6 O at 1.90 to 1.98 Å, where Zr had 6 O at 2.05 to 2.18 Å. At a charge of +1, it has 6 O at 1.89 to 1.97 Å, where Zr had 6 O at 2.05 to 2.18 Å, and lies 0.3 Å off the site, and one O atom has moved 0.8 Å off its site, and two O have formed a bond of 1.51 Å.", "At a charge of +1, HSE06 leaves a force of 1.0 eV/Å, net of any in the perfect cell, on an atom, so that state might gain up to some tenths of an eV by relaxing. With self-interaction taken out, the study in r²SCAN traps a hole 0.74 eV from the valence-band top, at a charge of 0. Methods can differ by half an eV or more on such a carrier, even on one structure."]}, "run_times": {"this_property": ["Our DFT code, r²SCAN single point (12 atoms, 72 k-points): 16 s on 4 vCPUs (Intel Xeon Platinum 8259CL).", "Our DFT code, HSE06 single point with band energies (12 atoms, 40 k-points, bands at 6 k-points): 50 s on 16 vCPUs (AMD EPYC).", "Our DFT code, r²SCAN single point with band energies (12 atoms, 144 k-points, bands at 4 k-points): 14 s on 4 vCPUs (AMD EPYC).", "Our DFT code, r²SCAN DFPT Γ-point phonons, permittivity and Born charges with their ground state (12 atoms, 72 k-points, further k-points of its own for the field's response): 29 s on 16 vCPUs (AMD EPYC).", "pydefect, finite-size charge corrections, 25 runs: 2 to 5 s each on 4 vCPUs (AMD EPYC), summing to 72 s.", "Its runs, timed or not, include those on the perfect crystal, and the semilocal search for the defect's structures."]}}